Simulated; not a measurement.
{"formula": "Cs2SrP2O7", "space_group": "C2/c", "property": "elastic stiffness", "method": {"name": "r²SCAN, from the stresses under small strains with the atoms relaxed, at 0 K", "program": "dft", "known_error": "In our tests of r²SCAN on semiconductors and insulators without moments, the bulk modulus was typically 6% from the measured one (167 crystals), and the shear modulus 4%, mostly too high (57)."}, "notes": ["The remaining notes are on the crystal's structure and ground state.", "The gap in r²SCAN is typically 20 to 30% too narrow, by our tests."], "caution": "Some of these results are doubtful; see the notes after them.", "values": {"bulk_modulus_GPa": null, "shear_modulus_GPa": null, "young_modulus_GPa": null, "poisson_ratio": null, "elastically_stable": null, "elastic_constants_GPa": null, "density_g_per_cm3": 4.2}, "structure": {"cell": {"a": 10.58, "b": 6.079, "c": 13.522, "beta": 106.37}, "sites": [["Cs", "8f", 0.144, 0.2737, 0.6666], ["Sr", "4c", 0.25, 0.25, 0], ["P", "8f", 0.0351, 0.232, 0.3676], ["O", "4e", 0, 0.3278, 0.25], ["O", "8f", 0.0975, 0.2096, 0.1099], ["O", "8f", 0.1059, 0.0132, 0.3699], ["O", "8f", 0.1208, 0.4145, 0.4281]], "relaxed_in": "r²SCAN", "starting_structure": "a measured one from the Crystallography Open Database"}, "ground_state": {"method": "r²SCAN", "program": "dft", "energy_above_hull_meV_per_atom": 0, "magnetic_order": "none"}, "notes_on_the_results": {"notes": ["A strain of about 1% moves atoms by up to 0.26 Å, too far for the stresses to be taken as linear in it, so there are no reliable elastic constants. The crystal is very soft along that motion, or unstable. Atoms of the site O2, counting that element's sites in the structure's order, move furthest, one of them roughly along [101], under the strain ε₅ = +1.5%, ε₆ = −1.5% (x along a and y in the plane of a and b).", "A linear fit to the stresses all the same gives, in GPa, C₁₁ = 98.6, C₁₂ = 33.5, C₁₃ = 31.5, C₂₂ = 92.3, C₂₃ = 25.9, C₃₃ = 71.1, C₄₄ = 2.7, C₅₅ = 18.8, C₆₆ = 17.1, C₁₅ = −11.8, C₂₅ = 3.1, C₃₅ = −3.2, C₄₆ = −11.4 (atoms relaxed under strains of about 1%, x along a and y in the plane of a and b). By those the crystal would be mechanically unstable. These numbers may be far off, and don't count as results."]}, "run_times": {"this_property": ["r²SCAN relaxation in a fixed cell for the elastic constants, 8 runs (24 atoms, 50 k-points): from 20 s (6 steps) to 86 s (11 steps) on 16 vCPUs (AMD EPYC), summing to 5.2 min."]}}